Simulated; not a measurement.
{"formula": "AuP", "space_group": "Imma", "property": "effective masses", "method": {"name": "r²SCAN without spin–orbit coupling or phonons, as the bare bands' conductivity masses, averaged over each edge's carriers at 300 K", "program": "The DFT code and BoltzTraP2 26.3.1", "known_error": "In our tests against HSE06 with spin–orbit coupling, r²SCAN's mean masses were 8% off for the electrons of 12 semiconductors and 13% off for the holes of nine, which were mostly too light."}, "notes": ["A carrier's mass is the harmonic mean over directions.", "The distance to the next band is the least at one k-point, among the states within 0.1 eV of the edge.", "Spin–orbit coupling on its heavy atoms can change the masses markedly.", "Coordinates of k are in the reciprocal axes of the conventional cell."], "caution": "Some of these results are doubtful; see the notes after them.", "values": {"electron_mass_mₑ": 0.23, "electron_masses_by_direction_mₑ": {"along b": 0.18, "along a": 0.18, "along c": 0.48}, "electron_density_of_states_mass_mₑ": 0.38, "effective_density_of_conduction_states_at_300_K_per_cm3": 6e+18, "conduction_bottom_at": "near k = (0.42, 0, 0)", "distance_to_the_next_conduction_band_eV": 1.94, "hole_mass_mₑ": 0.36, "hole_masses_by_direction_mₑ": {"along b": 0.19, "along c": 0.37, "along a": 3.4}, "hole_density_of_states_mass_mₑ": 1.0, "effective_density_of_valence_states_at_300_K_per_cm3": 2.5e+19, "valence_top_at": "zone-boundary point k = (0, 1, 0)", "distance_to_the_next_valence_band_eV": 1.63}, "structure": {"cell": {"a": 3.28, "b": 8.631, "c": 6.446}, "sites": [["Au", "4a", 0, 0, 0], ["P", "4e", 0, 0.25, 0.136]], "relaxed_in": "r²SCAN", "starting_structure": "a calculated one from the Alexandria database"}, "ground_state": {"method": "r²SCAN", "program": "dft", "energy_above_hull_meV_per_atom": 0, "magnetic_order": "none"}, "notes_on_the_results": {"notes": ["HSE06 puts a band edge in another valley, so the masses may differ from these.", "The remaining notes are on the crystal's structure and ground state.", "At its size, the gap in r²SCAN is typically 20 to 40% too narrow, by our tests, and can be under half the real one."]}, "run_times": {"this_property": ["r²SCAN single point with band energies, 6 runs (4 atoms, 288 k-points): from 5 s (bands at 2 k-points) to 13 s (bands at 289 k-points) on 4 vCPUs (AMD EPYC), summing to 57 s.", "BoltzTraP2, band interpolation and Boltzmann transport (4 atoms, 2 bands, 615 irreducible k-points): 8 s on 4 vCPUs (AMD EPYC).", "Together these used 4.3 vCPU-minutes."]}}